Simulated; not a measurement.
{"formula": "Cs5NpO5", "space_group": "C2/m", "property": "magnetic ground state among collinear orders", "method": {"name": "r²SCAN+U (U = 1 eV on Np)", "program": "dft", "known_error": "Our tests don't give its error for the magnetic order of a compound of Np or Pu, and it can choose the wrong order, or give one to a crystal that really has none."}, "notes": ["The moments are spins alone, and a site's is that within a sphere whose radius is about 0.4 of its atom's shortest bond.", "A label such as O2 counts that element's sites, in the structure's order.", "The values with spin–orbit coupling rest on a further run, with no atom moved and the spins started along c. All the others leave it out. A small change in an actinide's spin doesn't show that the coupling matters little.", "The moments on neptunium are the spins alone, without the orbital moment, which opposes the spin and is usually as large or larger. The real moments on neptunium, and their order, may be quite different, or they may vanish."], "caution": "Some of these results are doubtful; see the notes after them.", "structure": {"cell": {"a": 15.311, "b": 4.508, "c": 10.156, "beta": 101.19}, "sites": [["Cs", "2a", 0, 0, 0], ["Cs", "4i", 0.3456, 0, 0.6437], ["Cs", "4i", 0.3649, 0, 0.2512], ["Np", "2c", 0, 0, 0.5], ["O", "2d", 0, 0.5, 0.5], ["O", "4i", -0.0061, 0, 0.6984], ["O", "4i", 0.1335, 0, 0.5487]], "relaxed_in": "r²SCAN+U (U = 1 eV on Np)", "starting_structure": "a guess, made by putting other elements into another crystal's structure, and relaxing or resizing it with learned potentials"}, "values": {"magnetic_order": "antiferromagnetic", "kind_of_order_is_decided_in_this_method": true, "net_moment_μB_per_formula_unit": 0.0, "site_moments_μB": {"Np": [1.04, -1.04], "O2": [0.06, -0.06], "O3": [0.06, -0.06]}, "with_spin_orbit": {"sizes_of_spin_moments_μB": {"Np": 0.97}}, "without_it_on_the_same_k_points": {"sizes_of_spin_moments_μB": {"Np": 1.04}}, "list_of_orders": [{"order": "the ground state's order (spins opposed in all of the Np–Np pairs at 4.51 Å, half at 7.98 Å and none at 10.16 Å)", "energy_meV_per_magnetic_atom": -26}, {"order": "spins opposed in all of the Np–Np pairs at 4.51 Å, half at 7.98 Å and all at 10.16 Å", "energy_meV_per_magnetic_atom": -21}, {"order": "spins opposed in none of the Np–Np pairs at 4.51 Å, all at 7.98 Å and all at 10.16 Å", "energy_meV_per_magnetic_atom": -8.0}, {"order": "parallel spins", "energy_meV_per_magnetic_atom": 0}]}, "ground_state": {"method": "r²SCAN+U", "program": "dft", "energy_above_hull_meV_per_atom": 10}, "notes_on_the_results": {"notes": ["By their coarse meshes of k-points, the list's energies can be several meV off.", "Spins are opposed in all of the Np–Np pairs at 4.51 Å. The spins form alternating (110) layers, 4.3 Å apart. The pairs that O bridges at over 140° are Np–O–Np at 4.51 Å (180°), all opposed.", "This is the lowest state found from seven collinear starts. The list's distances and energies, per Np, are from rougher runs with fewer k-points, on the structure relaxed from parallel spins. With the full k-points, and relaxed only where that promised a gain, this state lies 26 meV per Np below parallel spins. Relaxing this order promised next to no gain, so its structure is the one to which the parallel start relaxed. The list leaves out further states, from +23 up.", "The electrons with a U may settle in several states, and this is the lowest that a search found in this cell.", "The crystal comes out as a metal with its U, which suits insulators: a U favours moments, and an order of charges or orbitals that would open a gap can be missed."]}}